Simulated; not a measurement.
{"formula": "RbK2LaCl6", "space_group": "R3", "property": "relaxed structure and formation energy", "method": {"name": "r²SCAN+rVV10", "program": "dft"}, "notes": ["A learned potential took the relaxation's first steps, and DFT finished it. No distortion of lower symmetry was looked for, except any that an order of spins or orbitals brings, so the crystal may be unstable against one.", "The hull is built from a list of measured and predicted phases of these elements, in the same method. Most of those were relaxed by a learned potential and then loosely by DFT, which in a few left the potential's cell as it was.", "A label such as K1 counts that element's sites, in the structure's order.", "The formation energy is relative to bcc Rb, bcc K, double hcp La and Cl₂ molecules.", "Our list of phases has no other structure of this formula, so none was compared.", "The gap of a halide in r²SCAN+rVV10 is typically 25 to 35% too narrow, by our tests."], "structure": {"cell": {"a": 7.797, "c": 19.879}, "sites": [["Rb", "3a", 0, 0, 0], ["K", "3a", 0, 0, 0.2101], ["K", "3a", 0, 0, 0.7217], ["La", "3a", 0, 0, 0.5121], ["Cl", "9b", 0.0417, 0.3366, 0.1099], ["Cl", "9b", 0.0644, 0.6766, 0.2698]], "relaxed_in": "r²SCAN+rVV10", "before_relaxation": {"source": "a calculated one from the Alexandria database", "space_group": "R3", "cell": {"a": 7.892, "c": 20.75}, "sites": [["Rb", "3a", 0, 0, 0], ["K", "3a", 0, 0, 0.2068], ["K", "3a", 0, 0, 0.7164], ["La", "3a", 0, 0, 0.51], ["Cl", "9b", 0.0451, 0.3432, 0.109], ["Cl", "9b", 0.0622, 0.6696, 0.2642]]}}, "values": {"formation_energy_eV_per_atom": -2.485, "energy_above_hull_meV_per_atom": 71, "cohesive_energy_eV_per_atom": 3.96, "band_gap_eV": 5.36, "gap_is_direct": true, "least_direct_gap_eV": 5.36, "density_g_per_cm3": 2.45, "volume_Å3_per_atom": 34.89, "magnetic_order": "none", "dimensions_of_bonding": 3, "is_polar": true, "nearest_neighbours_Å": {"La–Cl": 2.8, "K–Cl": 3.05, "Rb–Cl": 3.17}, "neighbours": {"Rb": "6 Cl (3 at 3.17 and 3 at 3.30 Å) [RbCl₆ octahedron, angles 81 to 105°]", "K1": "6 Cl (3 at 3.05 and 3 at 3.18 Å) [KCl₆ octahedron, angles 74 to 106°]", "K2": "6 Cl (3 at 3.11 and 3 at 3.18 Å) [KCl₆ octahedron, angles 71 to 108°]", "La": "6 Cl at 2.80 Å [LaCl₆ octahedron, angles 83 to 98°]", "Cl1": "1 La at 2.80 Å, 2 K at 3.11 and 3.18 Å and 1 Rb at 3.30 Å", "Cl2": "1 La at 2.80 Å, 2 K at 3.05 and 3.18 Å and 1 Rb at 3.17 Å"}, "lowest_mixture_of_other_formulas": [{"formula": "K2LaCl5", "space_group": "Pnma", "share_of_atoms": 0.4, "formation_energy_eV_per_atom": -2.618, "structure_is_from": "the Materials Project"}, {"formula": "Rb2LaCl5", "space_group": "Pnma", "share_of_atoms": 0.4, "formation_energy_eV_per_atom": -2.628, "structure_is_from": "the Materials Project"}, {"formula": "KCl", "space_group": "Fm-3m", "share_of_atoms": 0.2, "formation_energy_eV_per_atom": -2.288, "structure_is_from": "the Materials Project"}], "energy_above_that_mixture_meV_per_atom": 71}, "notes_on_the_results": {"notes": ["No moments survive from a start with parallel spins.", "The band gap is direct, at a point near k = (0.67, −0.33, 0.33). The conduction bands are as low at the zone-boundary point k = (0.5, 0, 0.5), to within 0.01 eV. Here k is in the reciprocal axes of the conventional cell."], "on_the_method": {"known_error": "On compounds with a large volume per atom in our tests, it missed measured formation enthalpies by 0.06 eV per atom and volumes by 1.7% on average. Its competing phases and elements may have used any of our builds. Put on one zero, their energies agreed within 0.13 meV per atom in nine of ten, but about one magnetic run in fifty ended in another state."}}, "run_times": {"relaxation_and_ground_state": ["The learned potential PET-MAD, first guess at the structure, which DFT may not use (10 atoms): 7 s on 4 vCPUs (AMD EPYC).", "r²SCAN+rVV10 single point, 2 runs (10 atoms): 9 s (3×3×3 k-mesh, spin-polarised) and 19 s (5×5×5 k-mesh) on 4 vCPUs (Intel Xeon).", "r²SCAN+rVV10 relaxation (10 atoms, 3×3×3 k-mesh, 6 steps): 22 s on 4 vCPUs (Intel Xeon).", "r²SCAN+rVV10 single point with band energies, 2 runs (10 atoms, 3×3×3 k-mesh): 7 s (bands at 38 k-points) and 8 s (bands at 48 k-points) on 16 vCPUs (Intel Xeon).", "Together these used 7.8 vCPU-minutes."]}}